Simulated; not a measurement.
{"formula": "ZrOS", "space_group": "P4/nmm", "property": "infrared spectrum", "method": {"name": "r²SCAN, from the harmonic vibrations at Γ and the Born charges", "program": "dft", "known_error": "In our tests of r²SCAN on 200 measured infrared and Raman lines of 41 crystals, half of the frequencies were within 1.6% and nine in ten within 7%, soft ones worst, but no intensity was compared with a measurement."}, "notes": ["By symmetry, the optical modes are 2A1g + B1g + 3Eg, seen in Raman spectra alone; and 2A2u + 2Eu, seen in infrared spectra alone.", "Only a few kinds of bond are examined in naming a mode's motion, so it may also stretch others.", "The lines are at their harmonic, transverse frequencies. Stability away from Γ wasn't calculated. Intensities are areas, averaged over directions and for a mole of the formula as it's written. A relative one has the largest as 100, and is null where symmetry forbids the line. Brackets give the direction of the field that is absorbed. Only the main shares of the kinetic energy are given.", "The remaining notes are on the crystal's structure and ground state.", "A real form can lie above another if it is made at high pressure or temperature. DFT can also misrank two forms, as r²SCAN puts rutile above anatase, and hcp Co above bcc.", "The gap in r²SCAN is typically 20 to 30% too narrow, by our tests."], "caution": "The crystal's structure or ground state is in some doubt; see the notes after the results.", "values": {"infrared_active_lines": 4, "strongest_line_cm-1": 378, "its_intensity_km_per_mol": 1279, "total_intensity_km_per_mol": 3110, "highest_polar_longitudinal_frequency_cm-1": 642, "lines": [{"frequency_cm-1": 166, "symmetry": "Eg", "relative_intensity": null, "raman_active": true, "kinetic_energy": "Zr 95%"}, {"frequency_cm-1": 203, "symmetry": "Eu (⊥ c)", "relative_intensity": 38, "raman_active": false, "kinetic_energy": "S 77%, Zr 19%"}, {"frequency_cm-1": 286, "symmetry": "A2u (∥ c)", "relative_intensity": 49, "raman_active": false, "kinetic_energy": "S 63%, Zr 32%"}, {"frequency_cm-1": 290, "symmetry": "A1g", "relative_intensity": null, "raman_active": true, "kinetic_energy": "Zr 96%"}, {"frequency_cm-1": 295, "symmetry": "Eg", "relative_intensity": null, "raman_active": true, "kinetic_energy": "S 95%"}, {"frequency_cm-1": 350, "symmetry": "A1g", "relative_intensity": null, "raman_active": true, "kinetic_energy": "S 96%"}, {"frequency_cm-1": 378, "symmetry": "Eu (⊥ c)", "relative_intensity": 100, "raman_active": false, "kinetic_energy": "O 84%, Zr 16%", "motion": "stretches Zr–O"}, {"frequency_cm-1": 405, "symmetry": "B1g", "relative_intensity": null, "raman_active": true, "kinetic_energy": "O 100%", "motion": "stretches Zr–O"}, {"frequency_cm-1": 527, "symmetry": "A2u (∥ c)", "relative_intensity": 57, "raman_active": false, "kinetic_energy": "O 83%", "motion": "stretches Zr–O"}, {"frequency_cm-1": 571, "symmetry": "Eg", "relative_intensity": null, "raman_active": true, "kinetic_energy": "O 100%", "motion": "stretches Zr–O"}]}, "structure": {"origin_choice": 2, "cell": {"a": 3.601, "c": 6.377}, "sites": [["Zr", "2c", 0.25, 0.25, 0.1958], ["O", "2a", 0.75, 0.25, 0], ["S", "2c", 0.25, 0.25, 0.6288]], "relaxed_in": "r²SCAN", "starting_structure": "a calculated one from the Materials Project"}, "ground_state": {"method": "r²SCAN", "program": "dft", "energy_above_hull_meV_per_atom": 29, "magnetic_order": "none"}, "notes_on_the_results": {"notes": ["The Born charges, as means over directions and each element's atoms, are 5.29 for Zr, −3.00 for O and −2.28 for S. A line's dipole needn't follow from the mean Born charges, since their principal values run from −3.89 to −2.56 for O and from −2.56 to −1.72 for S.", "The remaining notes are on the crystal's structure and ground state.", "The crystal lies 29 meV per atom above another structure of this formula, a measured one (COD 9009070) in space group P2_13."]}, "run_times": {"this_property": ["r²SCAN DFPT Γ-point phonons, permittivity and Born charges with their ground state (6 atoms, 294 k-points, further k-points of its own for the field's response): 19 s on 16 vCPUs (AMD EPYC)."]}}